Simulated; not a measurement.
{"formula": "SbOCl", "space_group": "P2_1/c", "property": "refractive index and optical absorption", "method": {"name": "r²SCAN by independent particles, moved to HSE06's gap, without excitons, local fields, phonons or spin–orbit coupling", "program": "dft", "known_error": "In our tests on 54 crystals with direct gaps over 1.2 eV, it missed the refractive index measured below the gap by 3% on average, while Abbe numbers were about a quarter too high, and absorption near the edge was often only half the measured."}, "notes": ["If p, d or f levels of Sb form a band edge, spin–orbit coupling mixes them, which can brighten a weak or forbidden transition, though not one that parity forbids, and can shrink the spread between polarisations.", "Coordinates of k are in the reciprocal axes of the conventional cell.", "The remaining notes are on the crystal's structure and ground state.", "The gap in r²SCAN is typically 20 to 30% too narrow, by our tests.", "With spin–orbit coupling a gap in r²SCAN is usually too narrow, so it needn't be nearer the real one than the gap without."], "caution": "Some of these results are doubtful; see the notes after them.", "structure": {"cell": {"a": 8.012, "b": 11.021, "c": 9.644, "beta": 103.63}, "sites": [["Sb", "4e", 0.0287, 0.1677, 0.2344], ["Sb", "4e", 0.2169, 0.5259, 0.0765], ["Sb", "4e", 0.4085, 0.7427, 0.4081], ["O", "4e", 0.0301, 0.067, 0.4077], ["O", "4e", 0.2159, 0.6607, 0.9441], ["O", "4e", 0.2229, 0.6593, 0.2588], ["Cl", "4e", 0.097, 0.1465, 0.867], ["Cl", "4e", 0.3806, 0.598, 0.5883], ["Cl", "4e", 0.395, 0.1089, 0.3496]], "relaxed_in": "r²SCAN", "starting_structure": "a calculated one from the Materials Project"}, "values": {"refractive_index_at_long_wavelengths": 2.02, "electronic_permittivity": 4.1, "refractive_index_at_589_nm": 2.09, "refractive_index_at_589_nm_by_polarisation": {"at 35° from a": 2.05, "along b": 2.1, "at 48° from c": 2.13}, "birefringence_at_long_wavelengths": 0.068, "birefringence_at_589_nm": 0.081, "abbe_number": 21, "onset_of_direct_absorption_at_1_per_μm_eV": 4.43, "onset_above_band_gap_eV": 0.21, "onset_of_direct_absorption_at_10_per_μm_eV": 4.6, "direct_absorption_at_589_nm_per_μm": 0, "efficiency_of_an_ideal_solar_cell_0.5_μm_thick_by_direct_absorption_percent": 0.0}, "ground_state": {"method": "r²SCAN", "program": "dft", "energy_above_hull_meV_per_atom": 0, "magnetic_order": "none"}, "notes_on_the_results": {"notes": ["Every transition is moved up by 0.63 eV, which makes the least direct gap 4.25 eV, as in HSE06. The band gap in HSE06 is 4.22 eV, and without phonons nothing is absorbed between the two.", "The transition across r²SCAN's least direct gap, at a point near k = (0.45, 0.14, 0.25), is weak: its Kane energy 2|p|²/m is 0.03 eV, as a mean over polarisations. The first transition at that point whose mean Kane energy is 1 eV or more lies 0.49 eV higher.", "Some polarisation reaches 1 per μm at 4.28 eV, and at 4.49 eV all of them do, a spread of 0.20 eV. The first polarisation lies along b and the last at 22° from c, 90° apart.", "Up to 11 eV, the mean ε₂, smoothed by 0.1 eV, has a peak of 6.1 at 6.5 eV.", "Spin–orbit coupling, which is left out, narrows the least direct gap by 0.13 eV, and may move the onsets by as much.", "The onsets share the error of HSE06's gap. In our tests on crystals other than halides to which it gave 4 to 6 eV, HSE06 missed 14 measured band gaps by 0.4 eV on average, nearly always too narrow, and 28 edges of absorption by as much, either way.", "The remaining notes are on the crystal's structure and ground state.", "The ground state's band edges weren't searched for again with spin–orbit coupling, so its gap with that may be too wide."]}, "run_times": {"this_property": ["HSE06 single point with band energies (36 atoms, 8 k-points, bands at 7 k-points): 39 s on 32 vCPUs (AMD EPYC).", "r²SCAN single point with independent-particle optics (36 atoms, 24 k-points, 321 bands, k·p interpolation between the k-points): 63 s on 16 vCPUs (AMD EPYC).", "r²SCAN single point with independent-particle optics (36 atoms, 24 k-points, 1 k-point for the optics, 78 empty bands): 37 s on 16 vCPUs (AMD EPYC).", "Together these used 47 vCPU-minutes."]}}